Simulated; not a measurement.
{"formula": "Rb3KRu2O8", "space_group": "P-3m1", "property": "orbital make-up of the electronic states", "method": {"name": "r²SCAN, with Löwdin's projections of the states", "program": "our DFT code", "known_error": "In our tests on 61 crystals, our DFT code and VASP agreed within 0.05 eV on a centre and 1 point on a share nine times in ten, but another choice of orbitals often changes a share by 10 to 60% of itself, and typically moves a centre by 0.1 eV, or by 0.3 for an early metal's d and 0.7 for a metal's p."}, "notes": ["Our DFT code projects the states on free atoms' orbitals, made orthogonal by Löwdin's method, and our own script averages over energy, so counts and shares are approximate.", "A shell's centre is the mean energy of the middle 80% of its filled states, over all its element's atoms, and its marks are the means around their 10% and 90% points. Its count includes its share of the bonds, so a formally empty shell has one too.", "What a shell has below the lowest energy that is counted, as in the 2s bands of N, O and F, is left out, so its count can be short.", "Energies are from the valence-band top, and states are counted down to −12 eV, or −17 for Rb 4p and K 3p. A shell may have gaps between its marks, so its centre is a mean and needn't be a level. Weight in a distant band can pull a mark far out, and the centre too.", "The shares of the highest filled and the lowest empty state are means over any states that are degenerate with them. Those within 0.3 eV can differ, since a flatter band nearby can outweigh that state.", "The rest of the states lies in shells that aren't named, such as most elements' outer s, or in no orbital, as between the atoms. Most metals' empty p shells aren't projected on, so their neighbours' counts and shares take in part of that weight.", "These states are calculated without spin–orbit coupling, which would split Rb 4p.", "The remaining notes are on the crystal's structure and ground state.", "r²SCAN can choose the wrong magnetic order, or give one to a crystal that really has none."], "caution": "The crystal's structure or ground state is in some doubt; see the notes after the results.", "values": {"filled_shells": {"Rb 4p": {"electrons_per_atom": 6.0, "centre_eV": -10.67, "lower_mark_eV": -10.8, "upper_mark_eV": -10.4}, "K 3p": {"electrons_per_atom": 5.9, "centre_eV": -12.87, "lower_mark_eV": -12.9, "upper_mark_eV": -12.8}, "Ru 4d": {"electrons_per_atom": 5.4, "centre_eV": -5.73, "lower_mark_eV": -6.5, "upper_mark_eV": -1.3}, "O 2p": {"electrons_per_atom": 4.8, "centre_eV": -3.7, "lower_mark_eV": -6.3, "upper_mark_eV": -1.7}}, "shares_within_0.3_eV_of_the_valence_band_top_percent": {"O 2p": 58, "Ru 4d": 38, "the rest": 4}, "shares_within_0.3_eV_of_the_conduction_band_bottom_percent": {"Ru 4d": 48, "O 2p": 46, "the rest": 5}, "shares_of_the_highest_filled_state_percent": {"O 2p": 59, "Ru 4d": 38, "the rest": 3}, "shares_of_the_lowest_empty_state_percent": {"Ru 4d": 48, "O 2p": 44, "the rest": 7}}, "structure": {"cell": {"a": 6.249, "c": 8.082}, "sites": [["Rb", "1a", 0, 0, 0], ["Rb", "2d", "1/3", "2/3", 0.3466], ["K", "1b", 0, 0, 0.5], ["Ru", "2d", "1/3", "2/3", 0.7971], ["O", "2d", "1/3", "2/3", 0.0129], ["O", "6i", 0.1823, 0.8177, 0.7102]], "relaxed_in": "r²SCAN", "starting_structure": "a calculated one from the Alexandria database"}, "ground_state": {"method": "r²SCAN", "program": "our DFT code", "energy_above_hull_meV_per_atom": 8, "magnetic_order": "antiferromagnetic"}, "notes_on_the_results": {"notes": ["The highest energy at which Rb 4p holds most of the states is −10.37 eV, and the next band begins 3.75 eV above that. The highest energy at which K 3p holds most of the states is −12.77 eV, and the next band begins 1.85 eV above that.", "The remaining notes are on the crystal's structure and ground state.", "Without a U, the gap in r²SCAN of a compound with moments on an open d shell can be several times too narrow.", "The ground state leaves out spin–orbit coupling, which is strong on Ru, and can change or remove the moments, and with them the order and any gap."]}, "run_times": {"this_property": ["Our DFT code, r²SCAN single point with density of states (28 atoms, 5×5×5 k-mesh, 10×10×10 k-mesh for the density of states, spin-polarised): 8.4 min on 16 vCPUs (Intel Xeon)."]}}